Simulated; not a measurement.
{"formula": "Ca(HSeO4)2·H2O", "space_group": "P2_1/c", "property": "orbital make-up of the electronic states", "method": {"name": "r²SCAN+rVV10, with Löwdin's projections of the states", "program": "our DFT code", "known_error": "In our tests on 61 crystals, our DFT code and VASP agreed within 0.05 eV on a centre and 1 point on a share nine times in ten, but another choice of orbitals often changes a share by 10 to 60% of itself, and typically moves a centre by 0.1 eV, or by 0.3 for an early metal's d and 0.7 for a metal's p."}, "notes": ["Our DFT code projects the states on free atoms' orbitals, made orthogonal by Löwdin's method, and our own script averages over energy, so counts and shares are approximate.", "A shell's centre is the mean energy of the middle 80% of its filled states, over all its element's atoms, and its marks are the means around their 10% and 90% points. Its count includes its share of the bonds, so a formally empty shell has one too.", "What a shell has below the lowest energy that is counted, as in the 2s bands of N, O and F, is left out, so its count can be short.", "Energies are from the valence-band top, and states are counted down to −12 eV. A shell may have gaps between its marks, so its centre is a mean and needn't be a level. Weight in a distant band can pull a mark far out, and the centre too.", "The shares of the highest filled and the lowest empty state are means over any states that are degenerate with them. Those within 0.3 eV can differ, since a flatter band nearby can outweigh that state.", "The empty d shell of Ca is projected on for the shares, and not for the counts.", "The d shell of Ca is wide enough to take in part of the neighbours' states, so its weight in the filled states can be too high.", "These states are calculated without spin–orbit coupling, which would split Se 4p.", "The remaining notes are on the crystal's structure and ground state.", "The gap in r²SCAN+rVV10 is typically 20 to 30% too narrow, by our tests."], "caution": "Some of these results are doubtful; see the notes after them.", "values": {"filled_shells": {"H 1s": {"electrons_per_atom": 0.4, "centre_eV": -6.52, "lower_mark_eV": -9.5, "upper_mark_eV": -3.6}, "Se 4p": {"electrons_per_atom": 1.4, "centre_eV": -5.32, "lower_mark_eV": -7.2, "upper_mark_eV": -3.2}, "O 2p": {"electrons_per_atom": 4.9, "centre_eV": -2.39, "lower_mark_eV": -6.4, "upper_mark_eV": -0.5}}, "shares_within_0.3_eV_of_the_valence_band_top_percent": {"O 2p": 98, "Ca 3d": 1, "the rest": 1}, "shares_within_0.3_eV_of_the_conduction_band_bottom_percent": {"O 2p": 34, "H 1s": 7, "Ca 3d": 1, "Se 4p": 1, "the rest": 57}, "shares_of_the_highest_filled_state_percent": {"O 2p": 99, "the rest": 1}, "shares_of_the_lowest_empty_state_percent": {"O 2p": 31, "H 1s": 8, "Se 4p": 1, "Ca 3d": 1, "the rest": 60}}, "structure": {"cell": {"a": 5.743, "b": 14.903, "c": 8.072, "beta": 92}, "sites": [["Ca", "4e", 0.2221, 0.1038, 0.0766], ["H", "4e", 0.1471, 0.2003, 0.5001], ["H", "4e", 0.1627, 0.205, 0.6919], ["H", "4e", 0.2586, 0.5086, 0.9639], ["H", "4e", 0.4861, 0.7043, 0.9083], ["Se", "4e", 0.239, 0.5765, 0.2193], ["Se", "4e", 0.2787, 0.6324, 0.7089], ["O", "4e", 0.0041, 0.6358, 0.1824], ["O", "4e", 0.0235, 0.665, 0.6385], ["O", "4e", 0.2041, 0.5259, 0.3972], ["O", "4e", 0.2462, 0.0119, 0.5818], ["O", "4e", 0.2348, 0.2281, 0.5925], ["O", "4e", 0.2743, 0.5258, 0.7596], ["O", "4e", 0.3146, 0.6887, 0.8929], ["O", "4e", 0.4783, 0.6338, 0.2164], ["O", "4e", 0.4962, 0.6589, 0.5971]], "relaxed_in": "r²SCAN+rVV10", "starting_structure": "a calculated one from the Materials Project"}, "ground_state": {"method": "r²SCAN+rVV10", "program": "our DFT code", "energy_above_hull_meV_per_atom": 1, "magnetic_order": "none"}, "notes_on_the_results": {"notes": ["The rest of the states lies in shells that aren't named, such as most elements' outer s, or in no orbital, as between the atoms. At the conduction-band bottom it is so large that the named shells are a poor description. Most metals' empty p shells aren't projected on, so their neighbours' counts and shares take in part of that weight."]}, "run_times": {"this_property": ["Our DFT code, r²SCAN+rVV10 single point with density of states, 2 runs (64 atoms, 45 k-points, 280-point k-mesh for the density of states): 2.7 to 3.1 min each on 16 vCPUs (AMD EPYC).", "Of these, the runs added for the analysis of the shells (methods run: r²SCAN+rVV10) used 49 vCPU-minutes.", "Of these, the runs added for the analysis of the band edges (methods run: r²SCAN+rVV10) used 43 vCPU-minutes.", "A calculation may also rest on runs that weren't added for it."]}}